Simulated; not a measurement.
{"formula": "Ga4Sb3As", "space_group": "I-42m", "property": "infrared spectrum", "method": {"name": "r²SCAN+rVV10, from the harmonic vibrations at Γ and the Born charges, with the response to a field in r²SCAN", "program": "dft", "known_error": "In our tests of r²SCAN on 200 measured infrared and Raman lines of 41 crystals, half of the frequencies were within 1.6% and nine in ten within 7%, soft ones worst, but no intensity was compared with a measurement."}, "notes": ["By symmetry, the optical modes are 2A1 + 2B1, seen in Raman spectra alone; 4B2 + 6E, seen in both Raman and infrared spectra; and A2, seen in neither.", "Only a few kinds of bond are examined in naming a mode's motion, so it may also stretch others.", "The lines are at their harmonic, transverse frequencies. Stability away from Γ wasn't calculated. Intensities are areas, averaged over directions and for a mole of the formula as it's written. A relative one has the largest as 100, and is null where symmetry forbids the line. Brackets give the direction of the field that is absorbed. Only the main shares of the kinetic energy are given.", "The values leave out spin–orbit coupling.", "The remaining notes are on the crystal's structure and ground state.", "Without spin–orbit coupling, a narrow gap in r²SCAN+rVV10 of a compound of Sb, Te, Hg or Tl can be too wide as well as too narrow.", "With spin–orbit coupling a gap in r²SCAN+rVV10 is usually too narrow, so it needn't be nearer the real one than the gap without."], "values": {"infrared_active_lines": 10, "strongest_line_cm-1": 246, "its_intensity_km_per_mol": 470, "total_intensity_km_per_mol": 983, "highest_polar_longitudinal_frequency_cm-1": 255, "lines": [{"frequency_cm-1": 61, "symmetry": "E (⊥ c)", "relative_intensity": 0, "raman_active": true, "kinetic_energy": "Sb 48%, Ga 45%"}, {"frequency_cm-1": 83, "symmetry": "E (⊥ c)", "relative_intensity": 0, "raman_active": true, "kinetic_energy": "Ga 52%, Sb 39%"}, {"frequency_cm-1": 86, "symmetry": "B1", "relative_intensity": null, "raman_active": true, "kinetic_energy": "Sb 62%, Ga 38%"}, {"frequency_cm-1": 90, "symmetry": "B2 (∥ c)", "relative_intensity": 0, "raman_active": true, "kinetic_energy": "Ga 44%, Sb 38%, As 18%"}, {"frequency_cm-1": 155, "symmetry": "E (⊥ c)", "relative_intensity": 0, "raman_active": true, "kinetic_energy": "Sb 70%, As 24%"}, {"frequency_cm-1": 175, "symmetry": "B2 (∥ c)", "relative_intensity": 0, "raman_active": true, "kinetic_energy": "Sb 72%, As 19%"}, {"frequency_cm-1": 184, "symmetry": "A1", "relative_intensity": null, "raman_active": true, "kinetic_energy": "Ga 100%"}, {"frequency_cm-1": 189, "symmetry": "A2", "relative_intensity": null, "raman_active": false, "kinetic_energy": "Ga 100%", "motion": "stretches Ga–Sb"}, {"frequency_cm-1": 211, "symmetry": "E (⊥ c)", "relative_intensity": 4, "raman_active": true, "kinetic_energy": "Ga 53%, Sb 46%", "motion": "stretches Ga–Sb"}, {"frequency_cm-1": 215, "symmetry": "B2 (∥ c)", "relative_intensity": 13, "raman_active": true, "kinetic_energy": "Ga 59%, Sb 33%", "motion": "stretches Ga–Sb"}, {"frequency_cm-1": 216, "symmetry": "A1", "relative_intensity": null, "raman_active": true, "kinetic_energy": "Ga 100%"}, {"frequency_cm-1": 218, "symmetry": "B1", "relative_intensity": null, "raman_active": true, "kinetic_energy": "Ga 62%, Sb 38%", "motion": "stretches Ga–Sb"}, {"frequency_cm-1": 225, "symmetry": "E (⊥ c)", "relative_intensity": 36, "raman_active": true, "kinetic_energy": "Ga 58%, Sb 38%", "motion": "stretches Ga–Sb"}, {"frequency_cm-1": 246, "symmetry": "E (⊥ c)", "relative_intensity": 100, "raman_active": true, "kinetic_energy": "Ga 48%, As 44%", "motion": "stretches Ga–As"}, {"frequency_cm-1": 247, "symmetry": "B2 (∥ c)", "relative_intensity": 55, "raman_active": true, "kinetic_energy": "Ga 50%, As 44%", "motion": "stretches Ga–As"}]}, "structure": {"cell": {"a": 5.991, "c": 11.97}, "sites": [["Ga", "8i", 0.2371, 0.2371, 0.3794], ["Sb", "2a", 0, 0, 0], ["Sb", "4d", 0, 0.5, 0.25], ["As", "2b", 0, 0, 0.5]], "relaxed_in": "r²SCAN+rVV10", "starting_structure": "a calculated one from the Open Quantum Materials Database"}, "ground_state": {"method": "r²SCAN+rVV10", "program": "dft", "energy_above_hull_meV_per_atom": 15, "magnetic_order": "none"}, "notes_on_the_results": {"notes": ["The Born charges, as means over directions and each element's atoms, are 1.83 for Ga, −1.64 for Sb and −2.39 for As. A line's dipole needn't follow from the mean Born charges, since their principal values run from −1.88 to −1.14 for Sb."]}, "run_times": {"this_property": ["r²SCAN+rVV10 finite-difference Γ-point phonons with their ground state (8 atoms, 200 k-points): 71 s on 16 vCPUs (Intel Xeon).", "r²SCAN DFPT permittivity and Born charges with their ground state (8 atoms, 200 k-points, further k-points of its own for the field's response): 71 s on 16 vCPUs (AMD EPYC).", "Together these used 38 vCPU-minutes."]}}